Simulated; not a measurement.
{"formula": "YZrTi", "space_group": "Pmmn", "property": "Bader charges", "method": {"name": "r²SCAN, with Bader's analysis of the density", "program": "our DFT code", "known_error": "In our tests on over 100 crystals, our DFT code's and VASP's mean charges of an element differed by 0.01 e in the median, and by about 0.3 e at most, in perchlorates, where our DFT code's match a calculation with all the electrons."}, "notes": ["A Bader charge is not an oxidation state: in a salt it's usually smaller, and in an alloy it also counts how the atoms share the space.", "Our own script averages the atoms' charges, and gives any maximum of the density on a bond between two like atoms of a non-metal or metalloid to those atoms.", "Electrons between the atoms, as in an electride, count as an atom's unless the density has a maximum there."], "caution": "The crystal's structure or ground state is in some doubt; see the notes after the results.", "values": {"mean_charges_e": {"Y": 0.91, "Zr": -1.17, "Ti": 0.26}, "mean_basin_volumes_Å3": {"Y": 21.1, "Zr": 32.8, "Ti": 18.5}}, "structure": {"origin_choice": 2, "cell": {"a": 3.229, "b": 5.056, "c": 8.863}, "sites": [["Y", "2a", 0.25, 0.25, 0.118], ["Zr", "2a", 0.25, 0.25, 0.7283], ["Ti", "2b", 0.25, 0.75, 0.5487]], "relaxed_in": "r²SCAN", "starting_structure": "a calculated one from the Alexandria database"}, "ground_state": {"method": "r²SCAN", "program": "our DFT code", "energy_above_hull_meV_per_atom": 137, "magnetic_order": "antiferromagnetic"}, "notes_on_the_results": {"notes": ["The remaining notes are on the crystal's structure and ground state.", "Only some starts reach its moments, and DFT often gives such a metal moments that the real one lacks, so this one's may not be real.", "In its magnetic order, a distortion shifts atoms by up to 0.02 Å, which is averaged out in the structure that is given."]}, "run_times": {"this_property": ["Our DFT code, r²SCAN single point with Bader charges, 2 runs (12 atoms, 300 k-points, spin-polarised): 45 to 69 s each on 16 vCPUs (AMD EPYC)."]}}